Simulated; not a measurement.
{"formula": "Co2Si", "space_group": "Pnma", "property": "relaxed structure and ground state", "method": {"name": "r²SCAN", "program": "dft", "in_general": "The crystal is relaxed with density functional theory in a plane-wave PAW code, using r²SCAN, a meta-GGA functional, with spin. DFT starts from a learned potential's guess (PET-MAD or PET-OMat) where that lies near the starting structure, and from the starting structure too where the guess goes far. A few collinear magnetic orders are tried wherever a moment survives, and the relaxation keeps the starting symmetry unless such an order lowers it. All this is at 0 K, for perfectly ordered crystals, without zero-point energy, spin–orbit coupling, a Hubbard U or long-range dispersion forces.", "caveats": ["In our tests r²SCAN made most magnetic metals' net moments too large, a few by over half. A weak moment can be several times too large, and even a large one may not be real.", "r²SCAN puts the magnetic metals Cr, Fe and Co too low in energy beside many of their compounds, so one that has been made can seem unstable, most of all where that element is among its competing phases. In our tests, the formation energies of CoSb, Co₂P, Zr₂Co, HfCo₂, FeGe, FeSi and Cr₃Si lay about 0.1 to 0.2 eV per atom above measured ones, but those of Pt's alloys with Cr or Fe (CrPt₃, FePt, FePt₃ and Fe₃Pt) lay about as far below."]}, "notes": ["r²SCAN puts the magnetic metals Cr, Fe and Co too low in energy beside many of their compounds, so one that has been made can seem unstable, most of all where that element is among its competing phases. In our tests, the formation energies of CoSb, Co₂P, Zr₂Co, HfCo₂, FeGe, FeSi and Cr₃Si lay about 0.1 to 0.2 eV per atom above measured ones, but those of Pt's alloys with Cr or Fe (CrPt₃, FePt, FePt₃ and Fe₃Pt) lay about as far below.", "In our tests r²SCAN made most magnetic metals' net moments too large, a few by over half. A weak moment can be several times too large, and even a large one may not be real."], "structure": {"cell": {"a": 4.853, "b": 3.705, "c": 6.966}, "sites": [["Co", "4c", 0.0353, 0.25, 0.2211], ["Co", "4c", 0.1726, 0.25, 0.5633], ["Si", "4c", 0.201, 0.25, 0.8961]], "relaxed_in": "r²SCAN", "starting_structure": "a measured one from the Crystallography Open Database", "before_relaxation": {"space_group": "Pnma", "cell": {"a": 4.918, "b": 3.738, "c": 7.109}, "sites": [["Co", "4c", 0.038, 0.25, 0.218], ["Co", "4c", 0.174, 0.25, 0.562], ["Si", "4c", 0.202, 0.25, 0.889]]}}, "values": {"volume_Å3_per_atom": 10.44, "density_g_per_cm3": 7.74, "formation_energy_eV_per_atom": -0.316, "cohesive_energy_eV_per_atom": 5.02, "band_gap_eV": 0.0, "magnetic_order": "ferromagnetic", "net_spin_moment_μB_per_formula_unit": 1.53, "largest_atomic_spin_moment_μB": 1.08}, "measured": ["Measured at an unlisted temperature: a = 4.918 Å, b = 3.738 Å and c = 7.109 Å (Wyckoff, Crystal Structures, volume 1, 1963; COD 9009209). The relaxed volume is 4.2% smaller. In the measured cell, the relaxed fractional coordinates put every atom within 0.06 Å of its measured place."], "notes_on_the_results": {"notes": ["Relaxed Co₂Si: space group Pnma, 12 atoms in the primitive cell, 10.44 Å³ per atom, 7.74 g/cm³", "Neighbours: Co1 has 5 Si (2 at 2.33, 1 at 2.40 and 2 at 2.56 Å) and 8 Co at 2.46 to 2.65 Å. Co2 has 5 Si at 2.27 to 2.58 Å and 8 Co at 2.48 to 2.65 Å. Si has 10 Co at 2.27 to 2.58 Å. The shortest Si–Si distance is 3.05 Å.", "Formation energy: −0.316 eV per atom, from ferromagnetic fcc Co (space group Fm-3m, lower in r²SCAN than its usual form) and Si (space group Fd-3m).", "Cohesive energy: 5.02 eV per atom, from free atoms. The elements' own are Co 4.73, Si 4.67. The calculated values leave out spin–orbit coupling, which lowers the cohesive energy of this crystal by 0.07 eV per atom, to 4.95. That estimate has only the changes in the elements' own cohesive energies.", "Magnetism: ferromagnetic, with a net moment of 1.53 μB per formula unit (μ₀M = 0.568 T). The moments within atomic spheres, whose radii are about 0.4 of each atom's shortest bond and so grow with it, are Co1 1.08, Co2 0.67, Si −0.05 μB.", "This is the lowest state found from 17 collinear starts. On the structure relaxed from parallel spins, rougher runs with fewer k-points give the states these energies in meV per Co, by the share of pairs that are opposed: parallel, 0; none of Co1–Co1 at 2.46 Å, half of Co1–Co2 at 2.58 Å, all of Co2–Co2 at 3.56 Å and half of Co1–Co1 at 3.61 Å, +18.2; none of Co1–Co1 at 2.46 Å, half of Co1–Co2 at 2.58 Å, none of Co2–Co2 at 3.56 Å and half of Co1–Co1 at 3.61 Å, +18.5; all of Co1–Co1 at 2.46 Å, half of Co1–Co2 at 2.58 Å, all of Co2–Co2 at 3.56 Å and half of Co1–Co1 at 3.61 Å (0.7 μB on Co), +51. With each relaxed and with the full k-points, the best other state lies 16.0 meV per Co higher. The list leaves out further states, from +37 up.", "Band gap (r²SCAN): none, so it is a metal. The density of states at the Fermi level, averaged over about 0.1 eV, is 0.47 per eV per atom. Its spin polarisation is 29%, in favour of the minority spin."]}, "run_times": {"this_calculation": ["r²SCAN single point, 12 runs: from 7 s (12 atoms, 240 k-points, light settings) to 2.3 min (24 atoms, 360 k-points, spin-polarised) on 4 vCPUs, summing to 8.1 min.", "r²SCAN single point, 2 runs (spin-polarised): 21 s (24 atoms, 144 k-points, light settings) and 23 s (12 atoms, 700 k-points) on 16 vCPUs (Intel Xeon).", "r²SCAN relaxation, 2 runs (spin-polarised): 15 s (12 atoms, 320 k-points, 7 steps) and 24 s (24 atoms, 150 k-points, 6 steps) on 16 vCPUs (AMD EPYC).", "r²SCAN relaxation (24 atoms, 160 k-points, spin-polarised, 6 steps): 5 s on one H100 GPU.", "r²SCAN relaxation (12 atoms, 320 k-points, 6 steps): 25 s on 4 vCPUs (Intel Xeon 6975P-C).", "r²SCAN single point, 3 runs (12 atoms, 240 k-points, spin-polarised, light settings): 17 to 57 s each on 16 vCPUs, summing to 2.1 min.", "r²SCAN single point, 5 runs (spin-polarised, light settings): from 48 s (12 atoms, 240 k-points) to 4.1 min (24 atoms, 120 k-points) on 4 vCPUs, summing to 9.6 min.", "r²SCAN single point (24 atoms, 144 k-points, spin-polarised, light settings): 2.1 min on one H100 GPU.", "r²SCAN relaxation (12 atoms, 320 k-points, spin-polarised, 8 steps): 34 min on 4 vCPUs (Intel Xeon 6975P-C).", "r²SCAN relaxation (12 atoms, 320 k-points, spin-polarised, 7 steps): 11 min on 16 vCPUs (AMD EPYC).", "r²SCAN single point with band energies (12 atoms, 720 k-points, bands at 310 k-points, spin-polarised): 57 s on 4 vCPUs (AMD EPYC 9R45).", "Together these used 7.4 vCPU-hours and 2.2 min of an H100."]}}